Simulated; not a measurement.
{"formula": "RbMgFe2Cl8", "space_group": "C2/m", "property": "magnetic ordering temperature, exchange couplings and magnons", "method": {"name": "r²SCAN linear response, with a classical Monte Carlo", "program": "The DFT code and UppASD 6.0.2"}, "notes": ["These values belong to the calculated collinear order, which may well not be the real one, and another order would have others.", "The spins are turned slightly, with all the electrons free to relax, and the energy is mapped on E = −Σ J e·e over pairs of unit vectors, so a positive J favours parallel spins.", "The response leaves out the U with which the crystal was relaxed.", "The model leaves out anisotropy, which can hold a collinear order against a small gain.", "The Curie–Weiss temperature is much rougher than an ordering temperature, and can have the wrong sign where couplings compete.", "A coupling's neighbours are the number of such pairs that an atom of its first site has, on average.", "An element's sites are numbered as they come in the structure.", "The remaining notes are on the crystal's structure and ground state.", "r²SCAN+U+rVV10 can choose the wrong magnetic order, or give one to a crystal that really has none."], "caution": "Some of these results are doubtful; see the notes after them.", "structure": {"cell": {"a": 10.198, "b": 7.052, "c": 9.12, "beta": 100.13}, "sites": [["Rb", "2a", 0, 0, 0], ["Mg", "2c", 0, 0, 0.5], ["Fe", "4i", 0.3942, 0, 0.7112], ["Cl", "4i", 0.2415, 0, 0.4984], ["Cl", "4i", 0.319, 0, 0.9251], ["Cl", "8j", 0.0329, 0.2466, 0.7024]], "relaxed_in": "r²SCAN+U+rVV10 (U = 2.5 eV on Fe)", "starting_structure": "a calculated one from the Alexandria database"}, "values": {"curie_temperature_K": null, "mean_field_temperature_K": null, "curie_weiss_temperature_K": 14, "model_keeps_the_order": false, "magnon_bandwidth_meV": null, "mean_spins_with_what_they_induce_μB": {"Fe": 4.5}, "chief_couplings": [{"pair": "Fe–Fe", "distance_Å": 4.74, "neighbours": 1, "J_meV": 0.84}, {"pair": "Fe–Fe", "distance_Å": 5.33, "neighbours": 1, "J_meV": 0.4}, {"pair": "Fe–Fe", "distance_Å": 5.65, "neighbours": 2, "J_meV": 0.32}, {"pair": "Fe–Fe", "distance_Å": 6.2, "neighbours": 4, "J_meV": 0.75}, {"pair": "Fe–Fe", "distance_Å": 7.05, "neighbours": 2, "J_meV": -0.78}, {"pair": "Fe–Fe", "distance_Å": 7.37, "neighbours": 2, "J_meV": 0.1}]}, "ground_state": {"method": "r²SCAN+U+rVV10", "program": "dft", "energy_above_hull_meV_per_atom": 85, "magnetic_order": "ferromagnetic", "kind_of_order_is_decided_in_this_method": false}, "notes_on_the_results": {"notes": ["An oxide or a halide without a gap is often a false metal, whose couplings can be far from the real crystal's.", "In this calculation it is a metal. The moments on Cl1 (0.16 μB), Cl2 (0.21 μB) and Cl3 (0.15 μB) count as induced, and not as spins. Induced moments are by Hirshfeld's partitioning.", "All of one atom's couplings add up to: Fe +3.55 meV. The model fades them out between 12 and 24 Å, and each sum is of the faded ones, though the chief couplings are given whole.", "Cooled in UppASD, the model ends in a spiral with a period of about 25 Å, 0.23 meV per spin below this order. That gain is 11.4% of the cooled state's energy. In that state the Fe–Fe pairs at 6.20 Å that are parallel in this order have a mean cosine of +0.62, and the Fe–Fe pairs at 7.05 Å that are parallel in this order have a mean cosine of −0.22.", "In a classical Monte Carlo (UppASD) the cooled state orders at 9.0 K, against 15 K in mean field. Since that state isn't the collinear order that was calculated, neither of its temperatures is given as a value. Couplings from small turns may not hold so far from the calculated order, so they suggest only that turning some spins would lower it.", "The response is on a k-mesh of 320 points, with a smearing of 0.1 eV.", "A metal's distant couplings converge slowly. In our test on 142 metals of up to 16 atoms, by the force theorem, a k-mesh 1.5 times as fine, with the couplings faded out by 36 Å, changed the mean-field temperature by a median 1%. It changed those stiffnesses and magnon speeds that we would give as values by a median 3%, and one in ten by over 14%, and it reversed the order's stability against small turns in 9 of the metals.", "The remaining notes are on the crystal's structure and ground state.", "The magnetic order is undecided, since the lowest states are too close to rank with confidence.", "The ground state's Fermi level lies about 0.1 eV above a gap of about 1.2 eV, with 1 electron between them for every 12 atoms, and about 0.1 eV below a gap of about 1.5 eV, with 1 hole between them for every 12 atoms.", "The crystal comes out as a metal with its U, which suits insulators: a U favours moments, and an order of charges or orbitals that would open a gap can be missed."]}, "run_times": {"this_property": ["r²SCAN single point (12 atoms, 48 k-points, spin-polarised, light settings): 30 s on 4 vCPUs (Intel Xeon).", "r²SCAN single point with exchange couplings (12 atoms, 320 k-points, spin-polarised): 16 min on 8 vCPUs (Intel Xeon).", "UppASD, classical Heisenberg Monte Carlo temperature scan with the model's ground state (2 spins and 356 couplings per cell, supercells of some thousands of spins): 84 s on 2 vCPUs (AMD EPYC).", "Together these used 2.2 vCPU-hours."]}}